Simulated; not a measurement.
{"formula": "Pd4Pt5Zn2", "space_group": "C2/m", "property": "orbital make-up of the electronic states", "method": {"name": "r²SCAN, with Löwdin's projections of the states", "program": "our DFT code", "known_error": "In our tests on 61 crystals, our DFT code and VASP agreed within 0.05 eV on a centre and 1 point on a share nine times in ten, but another choice of orbitals often changes a share by 10 to 60% of itself, and typically moves a centre by 0.1 eV, or by 0.3 for an early metal's d and 0.7 for a metal's p."}, "notes": ["Our DFT code projects the states on free atoms' orbitals, made orthogonal by Löwdin's method, and our own script averages over energy, so counts and shares are approximate.", "A shell's centre is the mean energy of the middle 80% of its filled states, over all its element's atoms, and its marks are the means around their 10% and 90% points. Its count includes its share of the bonds, so a formally empty shell has one too.", "In our tests against measurement (in arXiv:1505.05245 and arXiv:2007.11150), r²SCAN put the d states of Zn and Cd 1.6 to 3.2 eV too high.", "Energies are from the Fermi level, and states are counted down to −12 eV, or −17 for Zn 3d. A shell may have gaps between its marks, so its centre is a mean and needn't be a level. Weight in a distant band can pull a mark far out, and the centre too.", "Densities of states are of both spins, and are converged to about 5%, except beside narrow peaks and in dips. Those at the Fermi level are averaged over about 0.1 eV, so beside a steep edge they take in its tail.", "The rest of the states lies in shells that aren't named, such as most elements' outer s, or in no orbital, as between the atoms. Most metals' empty p shells aren't projected on, so their neighbours' counts and shares take in part of that weight.", "These states are calculated without spin–orbit coupling, which would split Pt 5d."], "values": {"filled_shells": {"Pd 4d": {"electrons_per_atom": 9.3, "centre_eV": -2.81, "lower_mark_eV": -5.2, "upper_mark_eV": -0.7}, "Pt 5d": {"electrons_per_atom": 9.0, "centre_eV": -3.12, "lower_mark_eV": -5.6, "upper_mark_eV": -0.6}, "Zn 3d": {"electrons_per_atom": 10.0, "centre_eV": -7.18, "lower_mark_eV": -7.5, "upper_mark_eV": -6.2}}, "states_at_the_fermi_level_per_eV_per_atom": 1.1, "mean_states_per_eV_per_atom_in_ranges_from_the_fermi_level": {"−1.5 to 0 eV": 1.26, "−0.3 to 0 eV": 1.23, "0 to 0.3 eV": 0.76, "0 to 1.5 eV": 0.41}, "shares_at_the_fermi_level_percent": {"Pt 5d": 57, "Pd 4d": 35, "the rest": 8}, "states_at_the_fermi_level_per_eV_per_atom_of_its_element": {"Pd 4d": 1.07, "Pt 5d": 1.38, "Zn 3d": 0.009}}, "structure": {"cell": {"a": 9.15, "b": 2.779, "c": 12.785, "beta": 91.39}, "sites": [["Pd", "4i", 0.0958, 0, 0.6428], ["Pd", "4i", 0.2683, 0, 0.9075], ["Pt", "2a", 0, 0, 0], ["Pt", "4i", 0.1707, 0, 0.2686], ["Pt", "4i", 0.3653, 0, 0.547], ["Zn", "4i", 0.452, 0, 0.1787]], "relaxed_in": "r²SCAN", "starting_structure": "a calculated one from the Alexandria database"}, "ground_state": {"method": "r²SCAN", "program": "our DFT code", "energy_above_hull_meV_per_atom": 42, "magnetic_order": "none"}, "notes_on_the_results": {"notes": ["Within 1.5 eV of the Fermi level the density of states, per eV and atom and averaged over about 0.1 eV, is highest (1.47) at −1.45 eV. Within 1.5 eV of the Fermi level it is lowest (0.26) at the upper end of that range."]}, "run_times": {"this_property": ["Our DFT code, r²SCAN single point with density of states (11 atoms, 507 k-points, 3,750-point k-mesh for the density of states): 61 s on 16 vCPUs (AMD EPYC)."]}}